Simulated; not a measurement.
{"formula": "ZnBe2S3", "space_group": "Fdd2", "property": "electronic permittivity and Born charges", "method": {"name": "HSE06 perturbation theory, with the ions held, on the structure from r²SCAN", "program": "dft", "known_error": "In our tests of HSE06 on 19 crystals without moments, the electronic permittivity was typically 2% from the measured one, and at worst 35% too low."}, "notes": ["Those differ slightly, which adds to the error of any difference between the runs, and can by itself fail a check.", "The indices and the reflectance, at normal incidence, hold well below the gap and above the vibrations, and the polarisability is by Clausius and Mossotti's relation. A single permittivity is a mean over directions, and the single index and the reflectance follow from the mean electronic permittivity. The principal indices are listed lowest first, and the birefringence is their spread.", "Tensors have x along a and y in the plane of a and b, and a Born tensor is that of the atom at its site's listed position, with a row for each direction of the field. An element's sites are numbered in the structure's order.", "The structure's stability wasn't tested in HSE06.", "The remaining notes are on the crystal's structure and ground state.", "The gap in r²SCAN is typically 20 to 30% too narrow, by our tests."], "caution": "Some of these results are doubtful; see the notes after them.", "structure": {"cell": {"a": 7.148, "b": 21.424, "c": 10.031}, "sites": [["Zn", "16b", 0.0017, 0.1696, 0], ["Be", "8a", 0, 0, 0.0005], ["Be", "8a", 0, 0, 0.4999], ["Be", "16b", 0.0009, 0.1656, 0.4991], ["S", "16b", 0.0018, 0.2576, 0.1332], ["S", "16b", 0.0161, 0.4212, 0.6233], ["S", "16b", 0.0162, 0.0825, 0.6174]], "relaxed_in": "r²SCAN", "starting_structure": "a calculated one from the Alexandria database"}, "values": {"electronic_permittivity": 5.01, "refractive_index": 2.24, "principal_refractive_indices": [2.231, 2.242, 2.243], "birefringence": 0.012, "reflectance_below_the_gap": 0.146, "electronic_polarisability_Å3_per_formula_unit": 13.1, "electronic_permittivity_tensor": [[5.03, 0, 0], [0, 5.02, 0], [0, 0, 4.98]], "born_charges_e": [{"site": "Zn", "mean": 1.92, "tensor": [[1.93, -0.03, -0.01], [0.04, 1.95, 0], [-0.02, -0.02, 1.88]]}, {"site": "Be1", "mean": 1.72, "tensor": [[1.75, 0.11, 0], [-0.07, 1.71, 0], [0, 0, 1.68]]}, {"site": "Be2", "mean": 1.75, "tensor": [[1.82, -0.11, 0], [0.07, 1.78, 0], [0, 0, 1.65]]}, {"site": "Be3", "mean": 1.72, "tensor": [[1.66, 0.03, 0.01], [-0.05, 1.69, 0.04], [0.02, -0.07, 1.81]]}, {"site": "S1", "mean": -1.78, "tensor": [[-1.86, 0, -0.01], [0.01, -1.71, 0.11], [0, 0.1, -1.77]]}, {"site": "S2", "mean": -1.81, "tensor": [[-1.81, 0.05, -0.1], [0.01, -1.83, 0.12], [-0.1, 0.1, -1.8]]}, {"site": "S3", "mean": -1.78, "tensor": [[-1.71, -0.03, -0.09], [-0.01, -1.85, 0], [-0.1, 0, -1.78]]}]}, "ground_state": {"method": "r²SCAN", "program": "dft", "energy_above_hull_meV_per_atom": 19, "magnetic_order": "none"}, "notes_on_the_results": {"notes": ["The field's k-mesh was a little too coarse. So HSE06's response is corrected by two thirds of the change that r²SCAN shows from that mesh to a converged one, since HSE06's electronic permittivity changed by about that share in our tests. Uncorrected, the mean electronic permittivity is 4.93."]}, "run_times": {"this_property": ["HSE06 single point (24 atoms, 9 k-points): 19 s on 16 vCPUs (AMD EPYC).", "HSE06 DFPT permittivity and Born charges with their ground state (24 atoms, 9 k-points): 9.9 min on 16 vCPUs (AMD EPYC).", "r²SCAN DFPT permittivity and Born charges with their ground state (24 atoms, 9 k-points): 38 s on 16 vCPUs (AMD EPYC).", "r²SCAN DFPT permittivity and Born charges with their ground state (24 atoms, 32 k-points, further k-points of its own for the field's response): 39 s on 16 vCPUs (AMD EPYC).", "Together these used 3.1 vCPU-hours."]}}